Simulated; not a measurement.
{"material": "amorphous As₂₄Sb₂₄Te₂₉Se₂₃", "nominal_atomic_percent": {"As": 24.0, "Sb": 24.0, "Se": 23.0, "Te": 29.0}, "how_its_cells_were_made": "A learned potential (a NEP) cooled 6 melts of about 100 atoms (starting temperature 1200 K) at 0.7 K/ps, under 0.3 GPa, and another, PET-MAD, annealed them. VASP, in r²SCAN+rVV10 without spin, then relaxed each glass's atoms and volume at 0 K. The melts were cooled under a load, which was chosen to bring six trial glasses near their measured densities. So fast a quench leaves more disorder than a real glass has, and the composition may really crystallise or unmix.", "cell": "Number 1 of 6. One cell's values scatter about the glass's.", "atoms_in_the_cell": {"As": 24, "Sb": 24, "Se": 23, "Te": 29}, "structure": {"method": "A learned potential's quench, last relaxed in r²SCAN+rVV10 by our DFT code.", "cubic_cell_side_angstrom": 14.548, "positions_angstrom": {"As": [[5.5, 6.59, 8.58], [10.63, 3.82, 5.97], [3.22, 0.22, 8.34], [0.52, 7.34, 3.25], [3.91, 13.04, 6.62], [5.93, 10.16, 2.17], [4.23, 4.49, 4.32], [8.58, 14.42, 11.63], [14.28, 8.82, 1.37], [4.53, 7.21, 11.6], [1.34, 10.52, 2.16], [10.55, 3.41, 8.49], [9.74, 13.39, 8.42], [6.71, 4.04, 1.52], [3.64, 2.57, 10.45], [6.96, 6.35, 6.59], [5.37, 12.36, 3.13], [9.72, 11.03, 13.11], [11.55, 9.89, 14.45], [7.78, 12.98, 3.12], [8.43, 10.7, 2.23], [7.85, 12.49, 5.54], [8.4, 3.09, 5.06], [6.3, 8.75, 4.24]], "Sb": [[1.09, 1.56, 5.54], [13.17, 12.36, 7.7], [1.07, 9.88, 11.96], [12.43, 2.35, 2.43], [4.46, 8.49, 14.09], [3.88, 0.49, 12.16], [14.1, 8.38, 8.46], [7.03, 4.17, 10.83], [0.81, 10.83, 4.84], [14.45, 0.26, 11.36], [1.78, 12.68, 0.39], [8.19, 6.64, 14.0], [6.67, 8.37, 10.41], [12.35, 5.43, 8.86], [6.12, 12.55, 9.41], [2.22, 5.11, 8.1], [3.64, 1.08, 1.99], [11.17, 3.02, 11.74], [2.54, 4.53, 0.31], [10.64, 9.77, 10.06], [0.96, 2.78, 10.11], [12.7, 5.78, 0.16], [11.51, 13.58, 0.83], [3.98, 8.6, 7.59]], "Se": [[4.97, 13.52, 1.02], [5.57, 5.31, 12.69], [5.78, 9.96, 6.27], [4.8, 10.25, 9.97], [0.85, 0.38, 7.91], [6.96, 3.93, 6.84], [1.56, 0.66, 13.35], [1.58, 7.26, 9.66], [8.1, 0.45, 9.28], [8.26, 11.36, 8.52], [9.01, 12.89, 14.41], [8.65, 9.38, 4.27], [13.16, 4.65, 11.24], [12.42, 1.01, 12.85], [2.42, 4.2, 11.77], [12.97, 8.66, 10.84], [2.96, 13.32, 10.3], [12.18, 2.25, 5.16], [6.82, 12.79, 11.92], [4.28, 2.57, 14.46], [13.28, 12.48, 5.12], [13.78, 8.7, 4.79], [9.66, 13.99, 6.06]], "Te": [[12.93, 5.52, 3.02], [2.44, 13.76, 4.53], [11.19, 12.27, 11.25], [14.1, 0.03, 2.34], [0.94, 10.89, 8.42], [6.09, 14.41, 6.13], [7.14, 9.28, 13.51], [5.08, 6.07, 1.96], [14.12, 11.81, 13.37], [10.52, 4.02, 14.38], [11.73, 11.11, 2.23], [9.27, 6.94, 7.65], [1.99, 3.86, 3.07], [12.0, 1.33, 8.75], [9.06, 6.18, 11.27], [7.6, 2.15, 12.76], [5.94, 2.18, 3.3], [9.99, 0.81, 2.32], [3.55, 2.68, 6.39], [3.52, 11.14, 13.09], [1.14, 7.77, 13.94], [11.39, 10.18, 7.39], [10.96, 6.41, 5.35], [14.27, 4.59, 6.9], [2.9, 6.66, 5.67], [3.07, 8.91, 3.27], [14.42, 3.45, 14.48], [8.53, 4.98, 3.27], [10.25, 7.85, 0.98]]}}, "density": {"method": "The volume that VASP's r²SCAN+rVV10 gave after the learned potential's quench.", "known_error": "It was about 4% under the measured density in 32 chalcogenide glasses and films.", "g_per_cm3": 5.52}, "thermal_conductivity": {"method": "Calculated by the harmonic theory of Allen and Feldman, in r²SCAN+rVV10 without spin, by our plane-wave PAW DFT code. That relaxed the cell's atoms again at its volume, to 0.003 eV/Å, and found its force constants by perturbation theory, at 300 eV and Γ. They were interpolated to 4×4×4 wavevectors, with the long-ranged forces of the Born charges. A mode's diffusivity sums its couplings to the others by the heat flux, and we gave that sum's delta function a Gaussian's standard deviation of 0.31 meV, which is four spacings of the lower half of the modes. The modes have Bose–Einstein statistics, and the structure is frozen at every temperature. Anharmonicity, the long free paths of sound waves, any electrons' heat and a film's interfaces are left out.", "known_error": "It usually reads low, and it failed its check on changes. For about 35 chalcogenide glasses and films at room temperature, it gave a median of about 0.75 of the measured value, and 0.6 to 1.15 for eight in ten. Most bulk selenides read about 0.7, as did Ge₂Sb₂Te₅, the best-measured film, while one laboratory's films and two Te-rich glasses mostly read high. It followed the changes among bulk Ge–Ga–Se glasses, but among like tellurides it did worse than assuming none. Other temperatures are unchecked, and many such glasses soften or crystallise below 600 K.", "at_300_k_w_per_m_k": 0.162, "along_x_y_and_z_at_300_k_w_per_m_k": [0.152, 0.158, 0.176], "by_temperature_w_per_m_k": {"100 K": 0.15, "150 K": 0.157, "200 K": 0.16, "250 K": 0.161, "300 K": 0.162, "400 K": 0.163, "500 K": 0.163, "600 K": 0.163}, "notes_on_the_results": {"cautions": ["It had an imaginary mode of 2.6 cm⁻¹ at Γ, and was pushed along that and relaxed again."]}}, "dielectric_response": {"method": "Perturbation theory in r²SCAN+rVV10 by our DFT code, on one shifted k-point, with the ions' part from the harmonic modes at Γ. One soft mode can dominate that part in a cell.", "known_error": "These weren't checked against measurements, and defect levels in a quenched cell's gap can inflate them. In 99 chalcogenide cells the electronic constant was a median 6% above that of a method in VASP, and the static one 9%. In this cell, the program warned that the k-points may be too few for this response.", "electronic_dielectric_constant": 16.8, "static_dielectric_constant": 42.3, "mean_born_charges_e": {"As": 0.99, "Sb": 3.3, "Se": -2.1, "Te": -1.88}}, "run_times": ["r²SCAN+rVV10 relaxation, perturbation theory with a field and Allen–Feldman sums in our DFT code (100 atoms): 2,198 s on 16 vCPUs (AMD EPYC)."]}